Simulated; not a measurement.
{"subject": "A step of wet etching: the Si–O bond of Si(OSiH₃)(OH)₂–OSiH₃, attacked in water by OH⁻, with 2 further water molecules", "context": "The cluster is a free molecule that stands for one site of SiO₂, with no lattice to hold it. The etchant is met in TMAH, KOH and ammonia baths. Clusters and etchants are crossed systematically, so this needn't be a workable etch, and one step's rate isn't a film's etch rate.", "cluster_smiles": "O[Si:1](O)(O[SiH3])[O:2][SiH3]", "etchant_smiles": "[OH-:3]", "numbered_atoms": "1 is the centre, 2 leaves it, and 3 or an atom like it attacks. Protons on N, O, S and halogens are free to move, so the names are of the starting forms.", "total_charge": -1, "method": {"search": "A learned potential (OrbMol-v2), with a correction for the solvent that we fitted to DFT, searched at random for the complexes, intermediates and saddles, with protons passing directly or by way of the other molecules. It kept only paths on which the named etchant breaks the named bond, though a water may bind the centre too, and which leave the cluster's other bonds whole. So an attack by another of the molecules, on another bond or on a capping group may be faster. Most of that search ran on a quicker network that we taught to copy the potential, which then refined the lowest. All structures are closed shells, so no path by way of radicals, or of the solid's own electrons and holes, was searched.", "structures_and_vibrations": "B3LYP-D4 in PySCF, in a C-PCM continuum of water with SMD's radii (but at least 2 Å for metals), then converged the lowest candidates, followed each saddle downhill to both its ends by relaxations in short steps, and gave the vibrations, by differences of its forces. Its basis is def2-SVP on H to F, and def2-TZVP on heavier atoms without the main groups' f functions, with diffuse functions on N, chalcogens and halogens. Every structure, vibration and energy here is from DFT or beyond. ", "energies": "Final energies are single points by PySCF, in the def2-TZVPD basis with density fitting, in SMD's continuum of water at 25 °C, with SMD18's radii for Br and I and at least 2 Å for each metal. Elements past Kr have def2's scalar-relativistic core potentials, and there is no other relativity, no spin–orbit coupling and no counterpoise correction. The second continuum is C-PCM, with 1.2 times the van der Waals radii (1.32 Å for H, and at least 2.4 Å for metals) and no surface tensions. The values in a vacuum are on the same structures. There most ions with two or more negative charges don't bind their last electrons, which only the basis holds in. CCSD(T) is a composite estimate of its basis limit in a vacuum, with ωB97M-V's solvation energy added: Hartree–Fock in quadruple zeta, MP2's correlation extrapolated from triple and quadruple zeta (both by PySCF), and Psi4's DLPNO-CCSD(T) less its local MP2 in triple zeta, with its normal cut-offs, but for a tight one on pairs and looser ones on triples. The bases are jun-cc-pV(n+d)Z for H, B to F and Al to Cl, cc-pwCVnZ for the d block, and aug-cc-pwCVnZ less its highest diffuse shell for the heavier p block, with core potentials from Cu on. The d block's outer cores and the heavier p block's d shells are correlated, and other cores are frozen. On 14 small reactions of ours, the local approximation was 0.014 eV (0.6% of their mean size) from canonical CCSD(T) on average, and at most 0.04 eV (3%), and bound every complex a little too weakly.", "charges_and_bond_orders": "Charges, Wiberg's bond orders (both in intrinsic atomic orbitals) and frontier levels are ωB97M-V's in SMD. Atoms are numbered by their lines in that point's own structure, and angles are in degrees.", "free_energies": "A free energy adds to each method's energy the zero-point and thermal terms of a rigid rotor and harmonic oscillator, with Grimme's free-rotor entropy for soft modes, at 1 mol/L. Each state is the lowest arrangement that was found for it, with no symmetry number or entropy of conformers, so values are for one bond. Changes of conformer and of hydrogen bonds, the moves of protons away from an intermediate's centre or within the reactants' and products' complexes, and a metal's uptake of water are all taken to be fast.", "barriers_and_rates": "The barrier is the largest rise in free energy along the path, from the separate reactants, their complex, or any intermediate that is reached before that rise's top. B3LYP-D4, with estimated thermal terms, judges which minima off the path are so reached. But where such a minimum seemed deep enough to raise the barrier, and its way in lay within about 30 kJ/mol of that top, ωB97M-V at 25 °C settles it for all methods. Every method's barrier is along the path that is lowest by ωB97M-V, which needn't be its own lowest. Rates are Eyring's, with no tunnelling or recrossing. The continuum is that of pure water at 25 °C at every temperature, which is a rough stand-in for a hot or concentrated bath, and its own entropy is counted in the energy. Bringing molecules together costs a gas's entropy here, so a barrier from the separate reactants probably grows too fast with temperature, by roughly 15 kJ/mol in 100 K, and these rates give no reliable activation energy."}, "known_errors": "These calculations missed their check against measurements, in every method. On 31 measured rates of molecules in water, ωB97M-V's barriers are 13 kJ/mol (17%) off on average, which is over a hundredfold in rate. It orders 49 of 53 clearly different pairs of molecules' rates rightly, but its differences are about as far off as the measured ones are large. Against 19 etch rates of Si, Ge and their compounds, each taken as one site's barrier, it's 27 kJ/mol (30%) off, and orders only 16 of 21 clear pairs rightly, so it doesn't predict selectivities. Its 22 activation energies are 30 kJ/mol (51%) too low on average. No molecule tested an oxidation, fluoride's attack on Si, or any bond of Si or Ge but Si–O, and nothing tested HfO₂, ZrO₂, a low-k film or any III–V compound but AlN. For Si–O bonds, ωB97M-V's barriers are 13 kJ/mol (19%) too high on average for four methylsiloxanes with H₃O⁺ and OH⁻, but 30 (30%) too low against six etch rates of silica. Water's own path also runs in such a bath, so a barrier above water's doesn't mean that this etchant slows the step. In our own tests, three new searches in place of the one, with an earlier and less thorough way of following them up, moved 102 barriers by 4 kJ/mol (6%) on average, 13 of them by over 10, and by at most 26. Converging and vibrating the structures again in a triple-zeta basis on every atom moved 21 smaller cases' barriers by 1.2 kJ/mol (1.4%) on average, and by at most 4. The forces leave out the grid's response. Adding it, on a finer grid, moved 34 structures' free energies by 0.3 kJ/mol on average (0.4% of a typical barrier), and by at most 3.", "separate_reactants": {"about": "The zero of every level is the cluster alone at 1 mol/L, and the etchant together with its waters at 1 mol/L, each in the continuum.", "cluster": {"centre": "Si2", "centre's_charge": 1.96, "centre's_neighbours": [{"atoms": "Si2–O6", "group": "O(Si), which leaves", "length_ang": 1.619, "bond_order": 0.73, "charge": -1.02, "hydrogen_bonds_accepted": 0}, {"atoms": "Si2–O1", "group": "OH", "length_ang": 1.633, "bond_order": 0.76, "charge": -0.91, "hydrogen_bonds_accepted": 0, "angle_from_the_leaving_atom": 105}, {"atoms": "Si2–O3", "group": "OH", "length_ang": 1.636, "bond_order": 0.75, "charge": -0.91, "hydrogen_bonds_accepted": 0, "angle_from_the_leaving_atom": 112}, {"atoms": "Si2–O4", "group": "O(Si)", "length_ang": 1.619, "bond_order": 0.72, "charge": -1.02, "hydrogen_bonds_accepted": 0, "angle_from_the_leaving_atom": 111}], "highest_filled_eV": -11.099, "lowest_empty_eV": 0.637, "imaginary_modes_counted_as_real_per_cm": ["16i"]}, "etchant_with_its_waters": {"molecules": "OH⁻ + 2 H₂O", "highest_filled_eV": -9.597}}, "mechanism": "associative: the centre takes a new group, and the bond breaks afterwards", "lowest_path_found": [{"point": "the reactants' complex", "molecules": "Si₃H₇O₄⁻ + 3 H₂O", "free_energy_at_25_C_kJ_per_mol": {"ωB97M-V": -26.9, "PBE0-D3(BJ)": -28.8, "r²SCAN-D4": -30.9, "LC-ωPBE-D3(BJ)": -23.4, "CCSD(T)": -26.0, "ωB97M-V in C-PCM": -32.1}, "energy_without_thermal_terms_by_ωB97M-V_kJ_per_mol": -93.4, "centre": "Si2", "centre's_charge": 1.87, "centre's_neighbours": [{"atoms": "Si2–O6", "group": "O(Si), which leaves", "length_ang": 1.665, "bond_order": 0.65, "charge": -1.03, "hydrogen_bonds_accepted": 0}, {"atoms": "Si2–O1", "group": "OH", "length_ang": 1.647, "bond_order": 0.74, "charge": -0.94, "hydrogen_bonds_accepted": 0, "angle_from_the_leaving_atom": 107}, {"atoms": "Si2–O3", "group": "O", "length_ang": 1.584, "bond_order": 0.96, "charge": -1.09, "hydrogen_bonds_accepted": 2, "angle_from_the_leaving_atom": 111}, {"atoms": "Si2–O4", "group": "O(Si)", "length_ang": 1.65, "bond_order": 0.68, "charge": -1.02, "hydrogen_bonds_accepted": 0, "angle_from_the_leaving_atom": 105}]}, {"point": "saddle 1", "what": "Between the two ends of its descents, Si2–O9 forms and H11 moves from O9 to O1.", "unstable_mode_per_cm": "192i", "that_mode_mostly_changes": ["Si2–O9"], "free_energy_at_25_C_kJ_per_mol": {"ωB97M-V": 26.6, "PBE0-D3(BJ)": 32.6, "r²SCAN-D4": 23.8, "LC-ωPBE-D3(BJ)": 34.3, "CCSD(T)": 32.1, "ωB97M-V in C-PCM": 18.1}, "energy_without_thermal_terms_by_ωB97M-V_kJ_per_mol": -45.0, "centre": "Si2", "centre's_charge": 1.89, "centre's_neighbours": [{"atoms": "Si2–O6", "group": "O(Si), which leaves", "length_ang": 1.673, "bond_order": 0.64, "charge": -1.03, "hydrogen_bonds_accepted": 0}, {"atoms": "Si2–O1", "group": "OH", "length_ang": 1.652, "bond_order": 0.74, "charge": -0.92, "hydrogen_bonds_accepted": 0, "angle_from_the_leaving_atom": 97}, {"atoms": "Si2–O3", "group": "OH", "length_ang": 1.644, "bond_order": 0.75, "charge": -0.92, "hydrogen_bonds_accepted": 0, "angle_from_the_leaving_atom": 99}, {"atoms": "Si2–O4", "group": "O(Si)", "length_ang": 1.646, "bond_order": 0.68, "charge": -1.02, "hydrogen_bonds_accepted": 0, "angle_from_the_leaving_atom": 100}, {"atoms": "Si2–O9", "group": "OH", "length_ang": 2.377, "bond_order": 0.21, "charge": -0.91, "hydrogen_bonds_accepted": 2, "angle_from_the_leaving_atom": 175}]}, {"point": "intermediate 1", "what": "an adduct", "molecules": "Si₃H₉O₅⁻ + 2 H₂O", "free_energy_at_25_C_kJ_per_mol": {"ωB97M-V": -11.8, "PBE0-D3(BJ)": -2.8, "r²SCAN-D4": -10.5, "LC-ωPBE-D3(BJ)": -4.2, "CCSD(T)": -10.6, "ωB97M-V in C-PCM": -19.5}, "energy_without_thermal_terms_by_ωB97M-V_kJ_per_mol": -92.4, "centre": "Si2", "centre's_charge": 1.85, "centre's_neighbours": [{"atoms": "Si2–O6", "group": "O(Si), which leaves", "length_ang": 1.769, "bond_order": 0.54, "charge": -1.05, "hydrogen_bonds_accepted": 0}, {"atoms": "Si2–O1", "group": "OH", "length_ang": 1.689, "bond_order": 0.68, "charge": -0.91, "hydrogen_bonds_accepted": 0, "angle_from_the_leaving_atom": 90}, {"atoms": "Si2–O3", "group": "OH", "length_ang": 1.69, "bond_order": 0.68, "charge": -0.92, "hydrogen_bonds_accepted": 0, "angle_from_the_leaving_atom": 91}, {"atoms": "Si2–O4", "group": "O(Si)", "length_ang": 1.782, "bond_order": 0.51, "charge": -1.02, "hydrogen_bonds_accepted": 1, "angle_from_the_leaving_atom": 179}, {"atoms": "Si2–O8", "group": "OH", "length_ang": 1.698, "bond_order": 0.65, "charge": -0.89, "hydrogen_bonds_accepted": 1, "angle_from_the_leaving_atom": 90}]}, {"point": "saddle 2", "what": "Between the two ends of its descents, Si2–O6 breaks.", "unstable_mode_per_cm": "188i", "that_mode_mostly_changes": ["Si2–O6"], "free_energy_at_25_C_kJ_per_mol": {"ωB97M-V": 16.2, "PBE0-D3(BJ)": 22.8, "r²SCAN-D4": 14.1, "LC-ωPBE-D3(BJ)": 23.2, "CCSD(T)": 21.2, "ωB97M-V in C-PCM": 10.1}, "energy_without_thermal_terms_by_ωB97M-V_kJ_per_mol": -57.8, "centre": "Si2", "centre's_charge": 1.88, "centre's_neighbours": [{"atoms": "Si2–O6", "group": "O(Si), which leaves", "length_ang": 2.29, "bond_order": 0.23, "charge": -1.03, "hydrogen_bonds_accepted": 2}, {"atoms": "Si2–O1", "group": "OH", "length_ang": 1.655, "bond_order": 0.73, "charge": -0.91, "hydrogen_bonds_accepted": 0, "angle_from_the_leaving_atom": 80}, {"atoms": "Si2–O3", "group": "OH", "length_ang": 1.644, "bond_order": 0.76, "charge": -0.92, "hydrogen_bonds_accepted": 0, "angle_from_the_leaving_atom": 84}, {"atoms": "Si2–O4", "group": "O(Si)", "length_ang": 1.654, "bond_order": 0.66, "charge": -1.02, "hydrogen_bonds_accepted": 0, "angle_from_the_leaving_atom": 82}, {"atoms": "Si2–O9", "group": "OH", "length_ang": 1.691, "bond_order": 0.65, "charge": -0.94, "hydrogen_bonds_accepted": 0, "angle_from_the_leaving_atom": 174}]}, {"point": "the products' complex", "molecules": "Si₂H₆O₄ + SiH₃O⁻ + 2 H₂O", "free_energy_at_25_C_kJ_per_mol": {"ωB97M-V": -23.7, "PBE0-D3(BJ)": -28.8, "r²SCAN-D4": -35.1, "LC-ωPBE-D3(BJ)": -18.1, "CCSD(T)": -22.4, "ωB97M-V in C-PCM": -36.3}, "energy_without_thermal_terms_by_ωB97M-V_kJ_per_mol": -95.3, "centre": "Si2", "centre's_charge": 1.93, "centre's_neighbours": [{"atoms": "Si2–O6", "group": "O(Si), which leaves", "length_ang": 3.5, "bond_order": 0, "charge": -1.03, "hydrogen_bonds_accepted": 3}, {"atoms": "Si2–O1", "group": "OH", "length_ang": 1.64, "bond_order": 0.75, "charge": -0.95, "hydrogen_bonds_accepted": 0}, {"atoms": "Si2–O3", "group": "OH", "length_ang": 1.639, "bond_order": 0.75, "charge": -0.95, "hydrogen_bonds_accepted": 0}, {"atoms": "Si2–O4", "group": "O(Si)", "length_ang": 1.627, "bond_order": 0.72, "charge": -1.02, "hydrogen_bonds_accepted": 0}, {"atoms": "Si2–O9", "group": "OH", "length_ang": 1.631, "bond_order": 0.77, "charge": -0.96, "hydrogen_bonds_accepted": 0}]}], "barrier": {"at_25_C_kJ_per_mol": {"ωB97M-V": 53.5, "PBE0-D3(BJ)": 61.4, "r²SCAN-D4": 54.7, "LC-ωPBE-D3(BJ)": 57.6, "CCSD(T)": 58.1, "ωB97M-V in C-PCM": 50.1}, "range_over_the_methods_kJ_per_mol": 11.3, "that_range_as_percent_of_ωB97M-V's_barrier": 21, "by_ωB97M-V_it_runs": "from the reactants' complex to saddle 1", "its_parts_by_ωB97M-V_kJ_per_mol": {"energy_in_a_vacuum": 27.3, "the_continuum": 21.1, "zero_point_energy": -1.0, "thermal_enthalpy": -3.5, "minus_T_times_entropy": 9.6}, "the_same_rise_by_the_structures'_B3LYP-D4_kJ_per_mol": 70.3}, "rates": [{"celsius": 25, "barrier_by_ωB97M-V_kJ_per_mol": 53.5, "log10_of_the_rate_per_second_with_1_mol_per_L_of_etchant": {"ωB97M-V": 3.4, "PBE0-D3(BJ)": 2.0, "r²SCAN-D4": 3.2, "LC-ωPBE-D3(BJ)": 2.7, "CCSD(T)": 2.6, "ωB97M-V in C-PCM": 4.0}, "log10_of_the_dilute_rate_constant_from_the_separate_reactants_by_ωB97M-V_L_per_mol_s": 8.1}, {"celsius": 80, "barrier_by_ωB97M-V_kJ_per_mol": 54.9, "log10_of_the_rate_per_second_with_1_mol_per_L_of_etchant": {"ωB97M-V": 4.7, "PBE0-D3(BJ)": 3.6, "r²SCAN-D4": 4.6, "LC-ωPBE-D3(BJ)": 4.1, "CCSD(T)": 4.1, "ωB97M-V in C-PCM": 5.2}}], "net_reaction": {"about": "That bond's reaction with the neutral reagent, between separate molecules in the continuum with no explicit water, each at 1 mol/L but for water, which is pure. Against eight measured equilibria, ωB97M-V's net reactions are 28 kJ/mol (109%) too favourable for the four in which HF replaces a borate's OH, and 6 (47%) off on average for the rest.", "smiles": "O + O[Si](O)(O[SiH3])O[SiH3] >> O[SiH3] + O[Si](O)(O)O[SiH3]", "free_energy_at_25_C_kJ_per_mol": {"ωB97M-V": 6.2, "PBE0-D3(BJ)": 7.0, "r²SCAN-D4": 5.2, "LC-ωPBE-D3(BJ)": 8.9, "CCSD(T)": 8.4, "ωB97M-V in C-PCM": 6.6}, "energy_without_thermal_terms_by_ωB97M-V_kJ_per_mol": 19.2}, "starts_in_the_search": 9186, "series": ["Si–OSiH₃, with OH or OSiH₃ on the centre, in which what changes is the number of OSiH₃ groups on the centre", "Si(OSiH₃)–OSiH₃, with OH or F on the centre, in which what changes is the number of F groups on the centre", "Si(OSiH₃)(OH)₂–OSiH₃ with each etchant"], "structures_ang": {"the separate cluster": ["O -2.441 0.734 0.450", "Si -0.810 0.674 0.385", "O -0.113 2.071 0.872", "O -0.294 0.429 -1.129", "Si 0.935 0.482 -2.228", "O -0.396 -0.566 1.340", "Si 0.429 -1.984 1.510", "H -2.897 1.464 0.005", "H -0.295 2.407 1.763", "H 0.892 1.777 -2.947", "H 2.237 0.339 -1.533", "H 0.745 -0.633 -3.183", "H 1.373 -1.848 2.644", "H 1.174 -2.278 0.263", "H -0.540 -3.069 1.789"], "the reactants' complex": ["O 0.042 1.942 -1.341", "Si -0.127 0.955 -0.034", "O -1.434 0.061 -0.033", "O -0.021 1.975 1.259", "Si 0.858 2.147 2.636", "O 1.244 0.015 0.059", "Si 1.633 -1.572 0.220", "O -1.942 -1.237 2.221", "O -1.783 -1.365 -2.195", "O -0.531 0.573 -3.654", "H -0.136 1.512 -2.214", "H -1.742 -0.751 1.364", "H 0.940 0.861 3.374", "H 0.186 3.159 3.485", "H 2.235 2.608 2.324", "H 3.111 -1.679 0.266", "H 1.064 -2.132 1.473", "H 1.121 -2.362 -0.928", "H -1.122 -1.708 2.427", "H -1.234 -2.157 -2.099", "H -1.662 -0.854 -1.328", "H 0.273 0.215 -4.060", "H -0.972 -0.206 -3.223"], "saddle 1": ["O -1.630 0.968 1.213", "Si -0.953 0.260 -0.118", "O -0.875 -1.378 -0.226", "O 0.240 1.083 -0.898", "Si 1.877 1.191 -0.966", "O -2.223 0.536 -1.171", "Si -2.366 1.046 -2.718", "O -0.293 -1.349 3.635", "O 0.721 -0.115 1.528", "O 1.576 -2.407 0.794", "H -1.024 0.857 1.965", "H -0.083 -1.826 0.139", "H 2.512 -0.144 -1.068", "H 2.198 1.965 -2.191", "H 2.428 1.918 0.203", "H -1.490 0.268 -3.633", "H -3.778 0.858 -3.134", "H -2.021 2.485 -2.850", "H 0.116 -0.875 2.844", "H 0.174 -2.196 3.683", "H 1.282 0.629 1.785", "H 1.416 -1.457 1.127", "H 2.198 -2.316 0.057"], "intermediate 1": ["O 1.228 0.703 0.890", "Si -0.385 0.373 0.514", "O -1.519 1.617 0.362", "O -0.024 0.529 -1.224", "Si -0.955 1.064 -2.456", "O -0.746 0.196 2.236", "Si 0.115 0.375 3.602", "O -0.892 -1.223 0.232", "O 2.123 -0.862 -2.175", "O 0.154 -2.887 -1.695", "H 1.765 0.916 0.115", "H -1.970 1.797 1.199", "H -0.321 0.618 -3.726", "H -2.334 0.511 -2.415", "H -1.050 2.547 -2.501", "H 0.668 1.748 3.766", "H 1.250 -0.584 3.706", "H -0.787 0.119 4.759", "H -1.147 -1.663 1.055", "H 2.781 -0.913 -1.467", "H 1.389 -0.313 -1.799", "H -0.262 -2.321 -1.003", "H 0.921 -2.347 -1.975"], "saddle 2": ["O -0.042 2.066 -0.481", "Si -0.150 1.040 0.813", "O -1.589 0.443 1.339", "O 1.164 0.091 1.140", "Si 2.670 0.286 1.765", "O -0.402 -0.466 -0.894", "Si 0.896 -1.293 -1.409", "O -2.248 0.374 -2.656", "O 0.041 2.275 1.952", "O -2.375 -1.929 0.043", "H -0.129 1.589 -1.320", "H -2.855 0.907 -2.122", "H 2.611 0.500 3.233", "H 3.435 -0.952 1.486", "H 3.358 1.442 1.138", "H 2.100 -0.435 -1.611", "H 1.296 -2.407 -0.500", "H 0.608 -1.925 -2.734", "H -1.562 0.054 -2.007", "H -0.102 2.010 2.870", "H -1.625 -1.482 -0.447", "H -1.948 -0.371 0.929", "H -3.150 -1.818 -0.528"], "the products' complex": ["O -0.848 1.742 -0.231", "Si -0.394 0.889 1.095", "O -1.594 -0.095 1.621", "O -0.129 1.956 2.294", "Si 0.037 3.543 2.693", "O 0.595 -1.663 -1.087", "Si 1.655 -2.765 -1.608", "O -0.420 0.314 -2.485", "O 0.978 0.052 0.815", "O -1.723 -2.255 -0.002", "H -0.713 1.294 -1.109", "H 0.270 0.697 -3.046", "H -1.245 4.259 2.485", "H 0.421 3.614 4.121", "H 1.091 4.176 1.862", "H 2.018 -2.572 -3.046", "H 2.938 -2.729 -0.840", "H 1.130 -4.160 -1.489", "H 0.011 -0.477 -2.035", "H 0.909 -0.651 0.083", "H -0.847 -2.094 -0.473", "H -1.740 -0.910 1.069", "H -2.401 -2.168 -0.688"]}, "run_times": ["search by a learned potential (OrbMol-v2) plus a model of solvation, 4 runs (8 to 23 atoms): 74 to 1,369 s each on 16 vCPUs (AMD EPYC).", "convergence of saddles, with the descents to their ends, by B3LYP-D4 in C-PCM water, in PySCF, 2 runs (23 atoms): 561 to 675 s each on 8 vCPUs (AMD EPYC).", "relaxation of the lowest candidates by B3LYP-D4 in C-PCM water, in PySCF, 3 runs (23 atoms): 219 to 498 s each on 8 vCPUs (AMD EPYC).", "vibrations by B3LYP-D4 in C-PCM water, in PySCF, 6 runs (15 to 23 atoms): 145 to 792 s each on 16 vCPUs (AMD EPYC).", "relaxation of the lowest candidates by B3LYP-D4 in C-PCM water, in PySCF, 5 runs (3 to 15 atoms): 17 to 315 s each on 4 vCPUs (AMD EPYC, Intel Xeon).", "vibrations by B3LYP-D4 in C-PCM water, in PySCF, 4 runs (3 to 12 atoms): 7 to 177 s each on 4 vCPUs (AMD EPYC).", "search by a learned potential (OrbMol-v2) plus a model of solvation, 2 runs (3 to 6 atoms): 10 to 18 s each on 4 vCPUs (AMD EPYC).", "def2-TZVPD single points in PySCF, in four functionals in SMD water, and in ωB97M-V also in C-PCM and a vacuum, 10 runs (3 to 23 atoms): 18 to 842 s each on 4 vCPUs (AMD EPYC, Intel Xeon)."]}